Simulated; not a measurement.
{"formula": "NbB2", "space_group": "P6/mmm", "property": "relaxed structure and ground state", "method": {"name": "PBE+D3", "program": "dft", "in_general": "The crystal is relaxed with density functional theory in a plane-wave PAW code, using PBE+D3, with spin. That is PBE, a GGA functional, with the D3(BJ) correction for dispersion forces. DFT starts from a learned potential's guess (PET-MAD or PET-OMat) where that lies near the starting structure, and from the starting structure too where the guess goes far. A few collinear magnetic orders are tried wherever a moment survives, and the relaxation keeps the starting symmetry unless such an order lowers it. All this is at 0 K, for perfectly ordered crystals, without zero-point energy, spin–orbit coupling or a Hubbard U."}, "values": {"volume_Å3_per_atom": 9.03, "density_g_per_cm3": 7.02, "formation_energy_eV_per_atom": -0.796, "band_gap_eV": 0.0, "magnetic_order": "none"}, "structure": {"cell": {"a": 3.083, "c": 3.291}, "sites": [["Nb", "1a", 0, 0, 0], ["B", "2d", "1/3", "2/3", 0.5]], "relaxed_in": "PBE+D3", "starting_structure": "a calculated one from the Materials Project", "before_relaxation": {"space_group": "P6/mmm", "cell": {"a": 3.111, "c": 3.345}, "sites": [["Nb", "1a", 0, 0, 0], ["B", "2d", "1/3", "2/3", 0.5]]}}, "notes_on_the_results": {"notes": ["Relaxed NbB₂: space group P6/mmm, 3 atoms in the primitive cell, 9.03 Å³ per atom, 7.02 g/cm³", "Neighbours: Nb has 12 B at 2.42 Å and 8 Nb (6 at 3.08 and 2 at 3.29 Å). B has 3 B at 1.78 Å and 6 Nb at 2.42 Å.", "Formation energy: −0.796 eV per atom, from bcc Nb (space group Im-3m) and α-rhombohedral B (space group R-3m).", "Magnetism: no moments. No lower state came from starting with parallel spins.", "Band gap (PBE+D3): none, so it is a metal. The density of states at the Fermi level, averaged over about 0.1 eV, is 0.33 per eV per atom."]}, "run_times": {"this_calculation": ["PBE+D3 single point, 4 runs (3 atoms): from 2 s (448 k-points, spin-polarised) to 4 s (1,584 k-points, spin-polarised, light settings) on 4 vCPUs (AMD EPYC), summing to 11 s.", "PBE+D3 relaxation, 2 runs (3 atoms): 3 s (1,584 k-points, 7 steps) and 9 s (9,680 k-points, 5 steps) on 4 vCPUs (AMD EPYC).", "PBE+D3 single point with band energies (3 atoms, 2,028 k-points, bands at 540 k-points): 3 s on 4 vCPUs (AMD EPYC).", "s-dftd3, D3 dispersion energies at several volumes (3 atoms): 1 s on 4 vCPUs (Intel Xeon).", "Together these used 1.8 vCPU-minutes."]}}